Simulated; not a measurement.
{"formula": "MnNi2InN", "space_group": "P4/mmm", "property": "plasma frequency and Fermi velocity", "method": {"name": "r²SCAN", "program": "The DFT code and BoltzTraP2 26.3.1", "known_error": "In our tests on 28 metals, its plasma frequencies missed the measured ones by 13% in the median and were mostly too high, most of all in the magnets Fe and FeSn, at 1.7 and 2.6 times the measured."}, "notes": ["BoltzTraP2 interpolated the bands from 405 irreducible k-points. The sums over the Fermi surface are at 300 K, without spin–orbit coupling. The plasma frequency is Drude's, unscreened. All electrons are taken to have one mean free path λ, which isn't calculated. Correlations that make electrons heavier are left out.", "These are the figures of the magnetic order that is given, and can change much with that order.", "The remaining notes are on the crystal's structure and ground state.", "r²SCAN can give a metal moments that are too large, or that the real one lacks, and can choose the wrong order."], "values": {"plasma_frequency_eV": 3.2, "rms_fermi_velocity_1e5_m_per_s": 3.16, "resistivity_times_mean_free_path_1e-16_ohm_m2": 16.3, "lowest_plasma_frequency_eV": 3.18, "highest_plasma_frequency_eV": 3.21, "resistivity_times_mean_free_path_along_best_axis_1e-16_ohm_m2": 16.0, "resistivity_times_mean_free_path_along_worst_axis_1e-16_ohm_m2": 16.9}, "structure": {"cell": {"a": 3.946, "c": 3.841}, "sites": [["Mn", "1a", 0, 0, 0], ["Ni", "2e", 0, 0.5, 0.5], ["In", "1c", 0.5, 0.5, 0], ["N", "1b", 0, 0, 0.5]], "relaxed_in": "r²SCAN", "starting_structure": "a calculated one from the Alexandria database"}, "ground_state": {"method": "r²SCAN", "program": "dft", "energy_above_hull_meV_per_atom": 112, "magnetic_order": "antiferromagnetic"}, "notes_on_the_results": {"notes": ["The plasma frequency is 3.21 eV in the ab plane and 3.18 along c, with a root mean square of 3.20. On their own k-mesh, these sums have 0.47 states per eV and atom at the Fermi level.", "The resistivity times λ is 16.0 × 10⁻¹⁶ Ω m² in the ab plane and 16.9 along c, with a harmonic mean of 16.3."]}, "run_times": {"this_property": ["r²SCAN single point with band energies, 5 runs (10 atoms, 810 k-points, spin-polarised): from 17 s (bands at 72 k-points) to 42 s (bands at 320 k-points) on 16 vCPUs, summing to 2.4 min.", "BoltzTraP2, band interpolation and Boltzmann transport, 3 runs (10 atoms): from 5 s (10 bands, 405 irreducible k-points) to 7 s (12 bands, 168 irreducible k-points) on 4 vCPUs (Intel Xeon), summing to 18 s.", "Together these used 40 vCPU-minutes."]}}